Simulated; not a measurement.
{"formula": "C5H4BrCl2CuN", "space_group": "C2/c", "property": "relaxed structure and formation energy", "method": {"name": "r²SCAN+rVV10", "program": "dft", "known_error": "On molecular and organic crystals with hydrogen in our tests, none with a Hubbard U, it put 14 formation energies 0.1 eV per atom below their measured enthalpies, and made volumes 5% too small, on average. Its competing phases and elements may have used any of our builds. Put on one zero, their energies agreed within 0.13 meV per atom in nine of ten, but about one magnetic run in fifty ended in another state."}, "notes": ["The hull is built from a list of measured and predicted phases of these elements, in the same method. Most of those were relaxed by a learned potential and then loosely by DFT, which in a few left the potential's cell as it was.", "In our tests the cohesive energies of 22 transition metals missed by 0.4 eV per atom on average, and a compound carries its elements' errors in proportion.", "The formation energy leaves out zero-point energy, which matters with so much hydrogen.", "An organic compound can lie far above the hull and still keep, since its bonds change only over high barriers.", "The groups are judged by their atoms' distances, and leave out bonds to metals.", "A label such as H1 counts that element's sites, in the structure's order.", "Our list of phases has no other structure of this formula, so none was compared.", "r²SCAN binds monovalent Cu in halides too weakly against divalent Cu and the metal, by 0.3 to 0.5 eV for each Cu atom in our tests against measurement. So it makes the real CuCl, CuBr and CuI unstable, and halides with less Cu too stable.", "Without a U, the gap in r²SCAN+rVV10 of a compound with moments on an open d shell can be several times too narrow.", "r²SCAN+rVV10 can choose the wrong magnetic order, or give one to a crystal that really has none."], "values": {"formation_energy_eV_per_atom": -0.162, "energy_above_hull_meV_per_atom": 272, "cohesive_energy_eV_per_atom": 4.51, "band_gap_eV": 1.31, "gap_is_direct": true, "least_direct_gap_eV": 1.31, "density_g_per_cm3": 2.36, "volume_Å3_per_atom": 14.7, "magnetic_order": "antiferromagnetic", "kind_of_order_is_decided_in_this_method": true, "net_moment_μB_per_formula_unit": 0.0, "covalent_groups_of_non_metals_per_formula_unit": {"C5H4BrN": 1}, "dimensions_of_bonding": 1, "is_polar": false, "nearest_neighbours_Å": {"H–C": 1.08, "N–C": 1.33, "C–Br": 1.89, "N–Cu": 2.0, "Cu–Cl": 2.27}, "neighbours": {"N": "2 C at 1.33 and 1.34 Å (118° apart) and 1 Cu at 2.00 Å", "H1, H2, H3 and H4": "1 C at 1.08 Å", "Cu": "1 N at 2.00 Å and 4 Cl (1 at 2.27, 2 at 2.31 and 1 at 2.62 Å) [CuNCl₄ square pyramid]", "C1": "1 H at 1.08 Å, 1 N at 1.34 Å and 1 C at 1.38 Å (N–C–C 122°)", "C2, C4 and C5": "1 H at 1.08 Å and 2 C at 1.38 to 1.39 Å (C–C–C 118 to 119°)", "C3": "1 N at 1.33 Å, 1 C at 1.39 Å (N–C–C 124°) and 1 Br at 1.89 Å", "Br": "1 C at 1.89 Å", "Cl1 and Cl2": "2 Cu at 2.31 Å (96° apart)", "Cl3": "2 Cu at 2.27 and 2.62 Å (91° apart)"}, "shortest_distances_of_other_pairs_Å": {"Cu–C": 2.91, "Cu–Cu": 3.44}, "lowest_mixture_of_other_formulas": [{"formula": "NH4Cl", "space_group": "P-43m", "share_of_atoms": 0.429, "formation_energy_eV_per_atom": -0.706, "structure_is_from": "the Materials Project"}, {"formula": "C", "share_of_atoms": 0.357}, {"formula": "CuBr2", "space_group": "C2/m", "share_of_atoms": 0.107, "formation_energy_eV_per_atom": -0.422, "structure_is_from": "the Materials Project"}, {"formula": "CuCl2", "space_group": "C2/m", "share_of_atoms": 0.107, "formation_energy_eV_per_atom": -0.804, "structure_is_from": "the Materials Project"}], "energy_above_that_mixture_meV_per_atom": 272}, "structure": {"cell": {"a": 15.615, "b": 9.003, "c": 11.999, "beta": 102.51}, "sites": [["N", "8f", 0.1045, 0.248, 0.0682], ["H", "8f", -0.0033, 0.2037, 0.9403], ["H", "8f", 0.0676, -0.01, 0.8618], ["H", "8f", 0.2238, 0.0722, 0.4523], ["H", "8f", 0.199, 0.4216, 0.8817], ["Cu", "8f", 0.0438, 0.4149, 0.1303], ["C", "8f", 0.0632, 0.1691, 0.9772], ["C", "8f", 0.1033, 0.0521, 0.9344], ["C", "8f", 0.1866, 0.2117, 0.1174], ["C", "8f", 0.1896, 0.0169, 0.985], ["C", "8f", 0.2331, 0.0994, 0.0779], ["Br", "8f", 0.2398, 0.3204, 0.2485], ["Cl", "4e", 0, 0.2432, 0.25], ["Cl", "4e", 0, 0.5867, 0.25], ["Cl", "8f", 0.1006, 0.413, 0.528]], "relaxed_in": "r²SCAN+rVV10", "before_relaxation": {"source": "a measured one from the Crystallography Open Database", "space_group": "C2/c", "cell": {"a": 15.749, "b": 9.225, "c": 12.014, "beta": 102.97}, "sites": [["N", "8f", 0.1023, 0.2476, 0.0676], ["H", "8f", 0.0058, 0.2013, 0.9374], ["H", "8f", 0.0695, 0.0071, 0.8698], ["H", "8f", 0.213, 0.0504, 0.4531], ["H", "8f", 0.216, 0.424, 0.8883], ["Cu", "8f", 0.043, 0.4122, 0.1312], ["C", "8f", 0.0618, 0.1738, 0.9744], ["C", "8f", 0.1002, 0.0598, 0.9319], ["C", "8f", 0.1827, 0.2075, 0.1152], ["C", "8f", 0.1849, 0.0241, 0.9826], ["C", "8f", 0.2269, 0.0984, 0.0756], ["Br", "8f", 0.2378, 0.3108, 0.2482], ["Cl", "4e", 0, 0.2431, 0.25], ["Cl", "4e", 0, 0.5796, 0.25], ["Cl", "8f", 0.1012, 0.4194, 0.5317]]}}, "measured": ["Measured at 295 K: a = 15.749 Å, b = 9.225 Å, c = 12.014 Å and β = 102.97° (Awwadi et al., Crystal Growth & Design, 2015; COD 4513427). The relaxed volume is 3.2% smaller. In the measured cell, the relaxed fractional coordinates put every atom but H within 0.10 Å of its measured place, and every H within 0.27 Å. A measured place of H is often rough, above all where it was found with X-rays, which hardly see H and put it too near the atom that it is bonded to."], "notes_on_the_results": {"notes": ["DFT reaches this structure both by itself and after a learned potential has taken the relaxation's first steps. No distortion of lower symmetry was looked for, except any that an order of spins or orbitals brings, so the crystal may be unstable against one.", "The lowest orders that were compared lie within 1 meV per magnetic atom of each other, so in this method the crystal would order only below about 10 K, if at all, unless other pairs of spins couple more strongly.", "Through its 1 N and 4 Cl, Cu shares edges with 2 Cu. That count leaves out C and Br.", "The strongest bonds, judged by their lengths, form chains, and the shortest contact between those is H–Cl at 2.59 Å. Between atoms other than H it is C–Br at 3.23 Å.", "The formation energy is relative to N₂ molecules, H₂ molecules, fcc Cu, graphite, solid Br₂ and Cl₂ molecules.", "The band gap is direct, at a point near k = (0.25, 0.28, −0.17). The valence bands are as high at the zone-boundary point k = (0.5, 0.5, −0.5), to within 0.01 eV. The conduction bands are as low at Γ, to within 0.01 eV. Here k is in the reciprocal axes of the conventional cell."]}, "run_times": {"relaxation_and_ground_state": ["The learned potential PET-MAD, first guess at the structure, which DFT may not use (56 atoms): 28 s on 4 vCPUs (AMD EPYC).", "r²SCAN+rVV10 single point, 18 runs: from 9 s (56 atoms, 15 k-points, light settings) to 30 s (112 atoms, 8 k-points, spin-polarised, light settings) on 16 vCPUs (AMD EPYC), summing to 6.4 min.", "r²SCAN+rVV10 relaxation, 6 runs (56 atoms, spin-polarised): from 39 s (15 k-points, 8 steps) to 2.1 min (48 k-points, 4 steps) on 16 vCPUs (AMD EPYC), summing to 7.0 min.", "r²SCAN+rVV10 single point with band energies, 2 runs (56 atoms, 48 k-points, spin-polarised): 1.9 min (bands at 84 k-points) and 2.0 min (bands at 89 k-points) on 16 vCPUs (AMD EPYC).", "Together these used 4.6 vCPU-hours."]}}